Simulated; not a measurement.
{"formula": "Ta2As", "space_group": "Pnnm", "property": "Bader charges", "method": {"name": "r²SCAN, with Bader's analysis of the density", "program": "our DFT code", "known_error": "In our tests on over 100 crystals, our DFT code's and VASP's mean charges of an element differed by 0.01 e in the median, and by about 0.3 e at most, in perchlorates, where our DFT code's match a calculation with all the electrons."}, "notes": ["Sites are numbered by element in the order of the structure's list, and are given only where an element's atoms differ by 0.05 e or more.", "A Bader charge is not an oxidation state: in a salt it's usually smaller, and in an alloy it also counts how the atoms share the space.", "Our own script averages the atoms' charges, and gives any maximum of the density on a bond between two like atoms of a non-metal or metalloid to those atoms.", "Electrons between the atoms, as in an electride, count as an atom's unless the density has a maximum there.", "The values leave out spin–orbit coupling."], "values": {"mean_charges_e": {"Ta": 0.71, "As": -1.42}, "charges_of_unlike_sites_e": {"Ta1": 0.54, "Ta2": 0.47, "Ta3": 0.92, "Ta4": 0.76, "Ta5": 0.71, "Ta6": 0.88, "As1": -1.41, "As2": -1.37, "As3": -1.5}, "mean_basin_volumes_Å3": {"Ta": 16.1, "As": 18.8}}, "structure": {"cell": {"a": 11.883, "b": 14.802, "c": 3.476}, "sites": [["Ta", "4g", 0.0274, 0.1099, 0], ["Ta", "4g", 0.0873, 0.5792, 0], ["Ta", "4g", 0.307, 0.7034, 0], ["Ta", "4g", 0.3585, 0.4776, 0], ["Ta", "4g", 0.386, 0.9279, 0], ["Ta", "4g", 0.4173, 0.2432, 0], ["As", "4g", 0.0768, 0.2962, 0], ["As", "4g", 0.1891, 0.8494, 0], ["As", "4g", 0.2524, 0.0816, 0]], "relaxed_in": "r²SCAN", "starting_structure": "a calculated one from the Materials Project"}, "ground_state": {"method": "r²SCAN", "program": "our DFT code", "energy_above_hull_meV_per_atom": 11, "magnetic_order": "none"}, "run_times": {"this_property": ["Our DFT code, r²SCAN single point with Bader charges (36 atoms, 168 k-points): 90 s on 16 vCPUs (AMD EPYC)."]}}